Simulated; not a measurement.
{"formula": "Mg2Cu2Al3", "space_group": "C2/m", "property": "electric field gradients and quadrupole couplings", "method": {"name": "r²SCAN", "program": "dft", "known_error": "In our tests on 74 crystals, 83 quadrupole couplings of various elements lay typically 10% from the measured ones, and within 25% four times in five, though small ones can be far off."}, "notes": ["The gradients are for atoms at rest. Vzz is the tensor's principal value of largest size. A coupling is the size of eQVzz/h, for the isotope's tabulated quadrupole moment Q (Stone, IAEA, INDC(NDS)-0833, 2021). A site's number counts its element's sites in the structure's order."], "caution": "Some of these results are doubtful; see the notes after them.", "structure": {"cell": {"a": 9.391, "b": 4.043, "c": 6.652, "beta": 115.9}, "sites": [["Mg", "4i", 0.3509, 0, 0.2117], ["Cu", "4i", 0.3691, 0, 0.8005], ["Al", "2a", 0, 0, 0], ["Al", "4i", 0.1297, 0, 0.4451]], "relaxed_in": "r²SCAN", "starting_structure": "a calculated one from the Alexandria database"}, "values": {"sites": {"Mg": {"Vzz_1e21_V_per_m2": -0.97, "asymmetry": 0.18, "isotope": "25Mg", "quadrupole_coupling_size_MHz": 4.69, "highest_NQR_line_MHz": 1.4}, "Cu": {"Vzz_1e21_V_per_m2": 1.13, "asymmetry": 0.15, "Vzz_axis": "at 88° to its shortest bond (to Al)", "isotope": "63Cu", "quadrupole_coupling_size_MHz": 5.99, "highest_NQR_line_MHz": 3.01}, "Al1": {"Vzz_1e21_V_per_m2": 3.3, "asymmetry": 0.68, "isotope": "27Al", "quadrupole_coupling_size_MHz": 11.7, "highest_NQR_line_MHz": 3.26}, "Al2": {"Vzz_1e21_V_per_m2": -1.48, "asymmetry": 0.59, "isotope": "27Al", "quadrupole_coupling_size_MHz": 5.24, "highest_NQR_line_MHz": 1.48}}}, "ground_state": {"method": "r²SCAN", "program": "dft", "energy_above_hull_meV_per_atom": 28, "magnetic_order": "none"}, "notes_on_the_results": {"notes": ["At Cu, a coarser mesh of k-points changes the gradient by 9%.", "By Löwdin's projections, Cu's d orbitals hold 9.74 electrons, and dxy + dx²−y² − (dxz + dyz)/2 − dz² is −0.06, with z along the axis of Vzz. These counts move charge from anions to cations, so they compare only between sites with like neighbours, and to about 0.03 electron. A positive imbalance makes Vzz more positive, but uneven p orbitals, which aren't counted, often outweigh it.", "At Mg, Al1 and Al2, a coarser mesh of k-points may change the gradient by up to a quarter, or by 0.04 × 10²¹ V/m² where it is small."]}, "run_times": {"this_property": ["r²SCAN single point with electric field gradients, 2 runs (7 atoms): 7 s (1,536 k-points) and 21 s (3,872 k-points) on 16 vCPUs (AMD EPYC).", "r²SCAN single point (7 atoms, 882 k-points): 12 s on 16 vCPUs (AMD EPYC).", "Together these used 11 vCPU-minutes."]}}